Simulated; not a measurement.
{"material": "CuPd(110) on AlPO₄(10−12) (berlinite structure)", "family": "metal films on oxides and halides", "design": {"metal": "CuPd(110)", "substrate": "AlPO4(10-12)"}, "interface": "CuPd(110) on AlPO₄(10−12) (berlinite structure)", "metal_structure": "caesium chloride", "model": "A clean film on a clean face, at 0 K. It is strained to a common cell with at least six of its atoms to a layer, and never to a smaller one or a multiple of that, even where the two lattices match, so it usually meets the face at many different sites. The work of adhesion is the work to part them, or twice the metal's surface energy if that is less. The contact angle follows from it by the Young–Dupré equation.", "method": "r²SCAN+rVV10 with PAW, in the DFT code. The learned potential PET-MAD searched for the face's reconstruction and the film's placing, and DFT relaxed the lowest that it found, with the ceramic's lower half held and the film's outer layers rigid. There is no dipole correction. The search had left different reconstructions on the slab's top and its underside, and the film was laid on each. The first is the top's, and the second is the underside's, copied to the top. The work is counted from the more stable interface, which is the second, to the lower of the two bare slabs and of the two free films. The structures, the distances and the work before the sides relax are that interface's. The ceramic's surface energy is that of a slab with the lower of those two reconstructions on both sides, by r²SCAN+rVV10, with its own PAW datasets and a smooth cutoff centred on 540 eV. The metal's surface energy is for the film's own strain, by r²SCAN+rVV10, with its own PAW datasets and a smooth cutoff centred on 450 eV. The crystal was strained in the plane as the film is, and its planes' spacing was relaxed. A slab of eight such planes, with one cell in the plane and so no room to reconstruct, was relaxed, and counted from that crystal. With no strain that method gives 1.95 J/m², against 1.95 at 450 eV in the DFT code. Each material's crystal and the ceramic's surface energy were calculated once beforehand, and aren't among this design's timed runs. The crystals are from the DFT code.", "check_against_measurements": {"summary": "The work of adhesion was compared with published wetting, mostly read at second hand (Harding 1970, Ogino 1973, Li 1992, Gladkikh 2015, and others). Nearly all is of liquid drops, whose works were divided by 0.78, the median ratio of the liquids' measured tensions to the calculated surface energies. On 46 pairs, changes were 0.73 J/m² off, against 0.84 for predicting none, but changes of substrate alone were no better than predicting none, and Fe, Co and Ni on silica came out about 1 J/m² too low. So the least change is supported only for a change of metal. A single contact angle, fitted to all pairs, does better, at 0.60. Pairs that reacted in the laboratory were left out, though some are allowed here, such as Ti on MgO. The angle was not scored, and the height and the barrier are unchecked. Three pairs that were found later, on Y₂O₃ and BaTiO₃, were missed by 0.4 to 0.6 J/m², and leave those figures nearly as they are. Only 16 of the listed crystals were compared, so the rest are unchecked, as are films of Sb, Bi and compounds.", "properties": {"work of adhesion": {"bar": "missed, with an error in a change of 0.73 J/m² where at most 0.45 was allowed, and 73% of signs right where 80% were needed", "least_change_taken_as_resolved": "0.8 J/m²"}}, "failed": {"a work of adhesion's change between two substrates": "an error in a change of 0.68 J/m², against a bar of 0.45 and 0.60 for predicting no change"}}, "warnings": ["The film is perfectly ordered, and none of its elements is let gather at a face. Its contact angle is only formal."], "caution": "Some of these results are doubtful; see the notes after them.", "work_of_adhesion_J_per_m2": 0.69, "work_to_part_J_per_m2": 0.69, "work_to_part_before_sides_relax_J_per_m2": 1.51, "work_to_part_by_PET_MAD_J_per_m2": 0.46, "given_back_as_sides_relax_J_per_m2": {"film": 0.07, "ceramic": 0.76}, "contact_angle_degrees": 130, "metal_surface_energy_J_per_m2": 1.92, "ceramic_surface_energy_mean_of_both_faces_J_per_m2": 1.08, "first_layer_above_highest_ceramic_atom_angstrom": 1.98, "first_layer_to_nearest_ceramic_atom": {"Cu–O": {"least_angstrom": 1.97, "mean_angstrom": 2.79, "film_atoms": 6, "film_atoms_near_the_least": 2, "near_means_within_angstrom": 0.35}, "Cu–Al": {"least_angstrom": 2.83, "mean_angstrom": 3.53, "film_atoms": 6, "film_atoms_near_the_least": 2, "near_means_within_angstrom": 0.35}, "Cu–P": {"least_angstrom": 3.18, "mean_angstrom": 3.68, "film_atoms": 6, "film_atoms_near_the_least": 2, "near_means_within_angstrom": 0.35}, "Pd–O": {"least_angstrom": 2.27, "mean_angstrom": 3.04, "film_atoms": 6, "film_atoms_near_the_least": 1, "near_means_within_angstrom": 0.35}, "Pd–Al": {"least_angstrom": 2.71, "mean_angstrom": 3.7, "film_atoms": 6, "film_atoms_near_the_least": 2, "near_means_within_angstrom": 0.35}, "Pd–P": {"least_angstrom": 3.44, "mean_angstrom": 3.74, "film_atoms": 6, "film_atoms_near_the_least": 2, "near_means_within_angstrom": 0.35}}, "in_the_top_angstrom_of_a_cell_of_the_bare_face": "5 O, for the reconstruction under the film", "area_angstrom2": 67.5, "film_principal_strains": [-0.0478, -0.0505], "angle_as_laid_between_film_shortest_in_plane_bond_and_face_shortest_repeat_degrees": 0.0, "k_mesh": [5, 2, 1], "electron_barrier_with_HSE06_edges_eV": 3.57, "ceramic_HSE06_gap_on_its_mesh_eV": 7.84, "barrier_range_over_the_middle_atoms_eV": 0.6, "barrier_definition": "The bulk's HSE06 conduction edge, lined up on the electrostatic potential at the slab's middle atoms, less the slab's r²SCAN+rVV10 Fermi level. The range is the span of those atoms' line-ups. That span is between single sites of a thin, relaxed slab, and isn't the mean's error. In 173 test designs the innermost atoms alone moved the mean by at most about 0.25 eV.", "crystals": ["AlPO₄ is indexed in P3221, with a = 4.892 Å, c = 10.889 Å, as DFT relaxed it. It started from the Crystallography Open Database's entry 9006404, which PET-MAD relaxed first.", "CuPd is indexed in Pm-3m, with a = 2.966 Å, as DFT relaxed it. It started from the Crystallography Open Database's entry 9008813, which PET-MAD relaxed first."], "structure_relaxed_by_PET_MAD": {"cell_angstrom": [[-1.635, 4.611, 0.0], [-13.004, -4.611, 0.0], [0.0, 0.0, 28.445]], "elements": ["O", "O", "Al", "P", "O", "O", "O", "O", "Al", "P", "O", "O", "O", "O", "P", "Al", "O", "O", "O", "O", "Al", "P", "O", "O", "O", "O", "Al", "P", "O", "O", "O", "O", "P", "Al", "O", "O", "O", "O", "Al", "P", "O", "O", "O", "O", "Al", "P", "O", "O", "O", "O", "P", "Al", "O", "O", "Pd", "Pd", "Pd", "Pd", "Pd", "Pd", "Cu", "Cu", "Cu", "Cu", "Cu", "Cu", "Pd", "Pd", "Pd", "Pd", "Pd", "Pd", "Cu", "Cu", "Cu", "Cu", "Cu", "Cu", "Pd", "Pd", "Pd", "Pd", "Pd", "Pd", "Cu", "Cu", "Cu", "Cu", "Cu", "Cu", "Pd", "Pd", "Pd", "Pd", "Pd", "Pd", "Cu", "Cu", "Cu", "Cu", "Cu", "Cu"], "positions_angstrom": [[-1.717, 0.103, 5.5], [-8.666, -0.375, 5.698], [-10.153, 0.272, 6.578], [-2.865, 0.334, 6.524], [-6.642, 1.108, 6.206], [-12.234, -3.357, 6.301], [-3.799, -0.872, 6.6], [-11.198, -1.119, 6.672], [-0.454, 0.154, 6.848], [-7.737, 0.216, 6.794], [-3.781, 1.554, 6.367], [-9.745, -3.112, 6.532], [-1.946, 0.547, 7.758], [-8.841, 1.001, 7.563], [-11.101, -2.605, 7.008], [-5.375, 2.04, 6.966], [-7.082, -0.817, 7.722], [-1.296, 3.596, 7.93], [-11.295, -2.778, 8.524], [-5.792, 1.951, 8.684], [-7.218, -1.161, 9.461], [-1.533, 3.453, 9.464], [-3.398, -0.469, 9.555], [-10.554, -0.31, 9.564], [-2.412, 2.233, 9.752], [-8.168, -2.576, 9.836], [-11.553, -1.703, 9.888], [-5.867, 2.903, 9.888], [-0.629, 0.097, 9.94], [-8.131, 0.195, 10.113], [-13.194, -1.263, 10.167], [-5.646, -1.233, 10.135], [-9.575, 0.61, 10.316], [-2.251, 0.603, 10.266], [-5.378, 2.129, 11.126], [-11.069, -2.488, 11.388], [-9.882, 0.546, 11.849], [-2.579, 0.671, 12.0], [-5.649, 1.908, 12.831], [-11.333, -2.61, 12.893], [-1.791, 2.696, 13.3], [-7.333, -1.484, 12.051], [-12.094, -3.893, 13.21], [-6.637, 0.52, 13.414], [-8.354, -2.682, 12.912], [-2.644, 1.421, 13.328], [-12.078, -1.399, 13.439], [-5.048, -1.36, 13.311], [-9.939, -2.613, 13.581], [-4.112, 1.835, 13.613], [-6.527, -0.997, 13.272], [-13.633, -0.834, 14.091], [-2.201, 0.463, 14.438], [-7.337, -1.892, 14.3], [-13.077, 0.352, 16.513], [-24.483, -2.04, 16.566], [-14.74, -1.755, 16.496], [-19.573, -2.05, 16.54], [-17.733, 0.167, 16.495], [-21.118, -4.396, 16.569], [-15.35, 0.652, 15.686], [-13.907, 2.671, 16.271], [-17.138, -2.228, 16.457], [-22.031, -2.13, 16.315], [-20.237, 0.3, 16.518], [-23.612, -4.339, 16.364], [-14.732, 1.444, 18.478], [-11.443, -0.87, 18.598], [-16.311, -0.827, 18.64], [-21.187, -0.918, 18.622], [-17.952, -3.133, 18.709], [-22.825, -3.171, 18.582], [-13.871, -0.845, 18.725], [-12.279, 1.433, 18.731], [-17.153, 1.479, 18.637], [-20.383, -3.219, 18.702], [-18.747, -0.809, 18.629], [-23.639, -0.866, 18.711], [-13.059, 0.286, 20.848], [-24.44, -2.02, 20.848], [-14.681, -2.02, 20.848], [-19.561, -2.02, 20.848], [-17.938, 0.286, 20.848], [-21.183, -4.325, 20.848], [-15.499, 0.286, 20.848], [-13.876, 2.591, 20.848], [-17.121, -2.019, 20.848], [-22.0, -2.019, 20.848], [-20.378, 0.286, 20.848], [-23.623, -4.325, 20.848], [-14.688, 1.438, 22.945], [-11.43, -0.867, 22.945], [-16.31, -0.867, 22.945], [-21.189, -0.867, 22.945], [-17.932, -3.172, 22.945], [-22.812, -3.172, 22.945], [-13.87, -0.867, 22.945], [-12.248, 1.438, 22.945], [-17.127, 1.438, 22.945], [-20.372, -3.172, 22.945], [-18.75, -0.867, 22.945], [-23.629, -0.867, 22.945]]}, "structure_relaxed_by_DFT": {"cell_angstrom": [[-1.635, 4.611, 0.0], [-13.004, -4.611, 0.0], [0.0, 0.0, 28.445]], "elements": ["O", "O", "Al", "P", "O", "O", "O", "O", "Al", "P", "O", "O", "O", "O", "P", "Al", "O", "O", "O", "O", "Al", "P", "O", "O", "O", "O", "Al", "P", "O", "O", "O", "O", "P", "Al", "O", "O", "O", "O", "Al", "P", "O", "O", "O", "O", "Al", "P", "O", "O", "O", "O", "P", "Al", "O", "O", "Pd", "Pd", "Pd", "Pd", "Pd", "Pd", "Cu", "Cu", "Cu", "Cu", "Cu", "Cu", "Pd", "Pd", "Pd", "Pd", "Pd", "Pd", "Cu", "Cu", "Cu", "Cu", "Cu", "Cu", "Pd", "Pd", "Pd", "Pd", "Pd", "Pd", "Cu", "Cu", "Cu", "Cu", "Cu", "Cu", "Pd", "Pd", "Pd", "Pd", "Pd", "Pd", "Cu", "Cu", "Cu", "Cu", "Cu", "Cu"], "positions_angstrom": [[-1.717, 0.103, 5.5], [-8.666, -0.375, 5.698], [-10.153, 0.272, 6.578], [-2.865, 0.334, 6.524], [-6.642, 1.108, 6.206], [-12.234, -3.357, 6.301], [-3.799, -0.872, 6.6], [-11.198, -1.119, 6.672], [-0.454, 0.154, 6.848], [-7.737, 0.216, 6.794], [-3.781, 1.554, 6.367], [-9.745, -3.112, 6.532], [-1.946, 0.547, 7.758], [-8.841, 1.001, 7.563], [-11.101, -2.605, 7.008], [-5.375, 2.04, 6.966], [-7.082, -0.817, 7.722], [-1.296, 3.596, 7.93], [-11.295, -2.778, 8.524], [-5.792, 1.951, 8.684], [-7.218, -1.161, 9.461], [-1.533, 3.453, 9.464], [-3.398, -0.469, 9.555], [-10.554, -0.31, 9.564], [-2.412, 2.233, 9.752], [-8.168, -2.576, 9.836], [-11.553, -1.703, 9.888], [-5.867, 2.903, 9.888], [-0.629, 0.097, 9.94], [-8.133, 0.198, 10.094], [-13.193, -1.26, 10.156], [-5.646, -1.229, 10.121], [-9.576, 0.611, 10.324], [-2.252, 0.602, 10.275], [-5.381, 2.127, 11.118], [-11.074, -2.511, 11.36], [-9.873, 0.549, 11.851], [-2.6, 0.653, 11.982], [-5.651, 1.917, 12.834], [-11.35, -2.618, 12.869], [-1.803, 2.721, 13.191], [-7.35, -1.477, 12.026], [-12.102, -3.904, 13.181], [-6.646, 0.527, 13.371], [-8.353, -2.675, 12.922], [-2.637, 1.439, 13.297], [-12.105, -1.407, 13.386], [-5.056, -1.345, 13.26], [-9.952, -2.601, 13.55], [-4.107, 1.839, 13.59], [-6.536, -0.99, 13.244], [-13.658, -0.846, 14.074], [-2.144, 0.502, 14.395], [-7.332, -1.881, 14.278], [-13.036, 0.388, 16.418], [-24.474, -2.007, 16.496], [-14.77, -1.66, 16.407], [-19.546, -2.073, 16.494], [-17.708, 0.071, 16.424], [-21.083, -4.399, 16.497], [-15.362, 0.751, 15.736], [-13.92, 2.702, 16.309], [-17.108, -2.321, 16.477], [-22.011, -2.133, 16.356], [-20.217, 0.272, 16.512], [-23.574, -4.299, 16.403], [-14.736, 1.429, 18.432], [-11.431, -0.868, 18.583], [-16.298, -0.852, 18.626], [-21.173, -0.919, 18.598], [-17.96, -3.144, 18.699], [-22.833, -3.162, 18.593], [-13.854, -0.852, 18.649], [-12.281, 1.434, 18.65], [-17.158, 1.452, 18.538], [-20.388, -3.229, 18.637], [-18.733, -0.815, 18.573], [-23.628, -0.85, 18.634], [-13.059, 0.283, 20.801], [-24.44, -2.023, 20.801], [-14.681, -2.023, 20.801], [-19.561, -2.023, 20.801], [-17.938, 0.283, 20.801], [-21.183, -4.328, 20.801], [-15.498, 0.283, 20.801], [-13.876, 2.588, 20.801], [-17.121, -2.022, 20.801], [-22.0, -2.022, 20.801], [-20.378, 0.283, 20.801], [-23.623, -4.328, 20.801], [-14.687, 1.435, 22.898], [-11.43, -0.87, 22.898], [-16.31, -0.87, 22.898], [-21.189, -0.87, 22.898], [-17.932, -3.175, 22.898], [-22.811, -3.175, 22.898], [-13.87, -0.87, 22.898], [-12.248, 1.435, 22.898], [-17.127, 1.435, 22.898], [-20.372, -3.175, 22.898], [-18.749, -0.87, 22.898], [-23.629, -0.87, 22.898]]}, "notes_on_the_results": {"warnings": ["The face's reconstructions come from short searches, so the film or the bare face may prefer yet another.", "To fit the cell, the film's area is reduced by over 5%. The metal's surface energy is that strained film's. The comparison with measurements used unstrained ones, so it doesn't test this one.", "The work to part, the contact angle and any cap on the work of adhesion are the strained film's too. A thick film or a drop would shed the strain, and its values would need a less strained cell."]}, "run_times": ["search of a film's placings with PET-MAD (102 atoms): 178 s on 16 vCPUs (AMD EPYC).", "r²SCAN+rVV10 relaxation of a slab, 6 runs (48 to 102 atoms): 37 to 1,226 s each on 16 vCPUs (AMD EPYC, Intel Xeon).", "r²SCAN+rVV10 single point of a bare slab, 2 runs (54 atoms): 28 to 40 s each on 16 vCPUs (Intel Xeon).", "r²SCAN+rVV10 single point of a bare film in the DFT code, 2 runs (48 atoms): 39 to 78 s each on 16 vCPUs (Intel Xeon).", "r²SCAN+rVV10 single point of a joined cell, 2 runs (102 atoms): 82 to 175 s each on 16 vCPUs (Intel Xeon).", "r²SCAN+rVV10 single point of a crystal (18 atoms): 4 s on 16 vCPUs (AMD EPYC).", "HSE06 single point of a crystal (18 atoms): 16 s on 16 vCPUs (Intel Xeon).", "search of a film's placings with PET-MAD (102 atoms): 90 s on 16 vCPUs (Intel Xeon).", "r²SCAN+rVV10 relaxation of a joined cell (102 atoms): 253 s on 16 vCPUs (Intel Xeon).", "r²SCAN+rVV10 relaxation of a bare slab, 3 runs (54 atoms): 56 to 927 s each on 16 vCPUs (Intel Xeon).", "r²SCAN+rVV10 relaxation of a bare film in the DFT code, 2 runs (48 atoms): 121 to 478 s each on 16 vCPUs (Intel Xeon).", "r²SCAN+rVV10 relaxation of a metal's crystal and slab, 2 runs (16 atoms): 33 to 44 s each on 16 vCPUs (AMD EPYC)."]}